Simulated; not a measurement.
{"what": "The least recoil energy that knocks SH off a surface, as in sputtering and in the ion step of plasma atomic layer etching", "surface": "a monolayer of MoS₂, then modified (added H: 2 in the cell, or 1.4 per nm²)", "kick": "It's given to the group SH, led by its S, along the outward normal.", "series": "Other records change the material, its ending, the modifier, its coverage, the kicked atoms or the angle.", "method": "Born–Oppenheimer molecular dynamics in plane-wave PAW DFT, with r²SCAN in VASP, a cutoff of 400 eV and no dipole correction. It has Γ alone, Gaussian smearing of 0.08 eV, whose free energy it follows, and the PAW files H, Mo and S.", "search": "The kicked atoms are given one common velocity, and the rest start still, at 0 K. Velocity Verlet moves them on VASP's forces, with no thermostat and a time step that keeps each move under about 0.1 Å. As bonds stretch, the electrons are solved again from spin-polarised starts, and a lower state is taken. A trial near the threshold then goes back to about where that state became the lower. The energy that it still gains is added to the outward motion of the kicked atoms and their ligands. A trial ends once the leading atom has turned back, or has come clear, with whatever it carries, by 2.5 Å more than the covalent radii's sum and at least 4 Å, or by 0.8 Å less once it's over the whole slab and pulled by under 0.2 eV/Å. One that does neither in 1.6 ps or 700 steps, or that nears the slab's next image, counts as not leaving. One that is clear counts as leaving if it has energy to spare. That is its kinetic energy along the normal, less the binding that remains and the numerical drift of the total energy, of which a hot molecule, or one with atoms that weren't kicked, is charged only its rise's share. The binding comes from the slab and the fragment calculated apart, each neutral and as it stands. Kicks are tried until one that takes it off and one that doesn't lie within 6%. That assumes that a stronger kick never does less, which can fail where the atom runs into others or can take them with it. Where that seemed likely, a weaker kick was tried too.", "limits": "This is one site and one direction, and counts only the first flight. What leaves is taken to be neutral, and the electrons stay in their lowest state that was found. Their total spin is free to change, which a real flight may be too quick for, and would then cost more. There are no vibrations, which would spread the threshold, and no spin–orbit coupling, which would lower it for a heavy open-shell atom. It isn't the ion energy at which sputtering begins, since an ion passes on only part of its energy, and that has to be turned outwards.", "check_against_measurements": "Three thresholds in r²SCAN were checked against electron-beam damage. A threshold's largest part is the energy to free an atom, which was checked by 24 elements' cohesive energies, without zero-point or spin–orbit terms. In r²SCAN those are a mean of 0.36 eV (6%) off, and the differences between elements 0.51 eV (25%), of which 94% have the right sign. The three thresholds meet the marks that were set beforehand, and those differences miss theirs, of 20%. Neither check has a surface of this sort, so it's unchecked.", "slab": "Mo₁₆H₂S₃₂, over 140 Å². The sheet has the bulk crystal's lattice, and hangs free. The modified layer is the lowest, in r²SCAN+rVV10 in our DFT code, of those that learned potentials proposed after 9,135 trial structures. A plasma leaves a layer that is less ordered, and often thicker. Its lattice is r²SCAN+rVV10's, from our DFT code. Its free atoms were relaxed in r²SCAN in VASP, to a largest force of 0.04 eV/Å.", "threshold_in_r²SCAN": {"eV": 3.34, "between_eV": [3.195, 3.371], "found": "where the spare energy vanishes, by interpolation", "the_S_leaves_just_above_it_as": "SH", "ratio_to_the_frozen_removal_energy": 1.11}, "the_kicked_atoms": {"about": "In r²SCAN, before the kick. Bonds are judged by distance, up to 1.25 times the covalent radii's sum, but none is counted between a compound's cations, and only one for an H on a non-metal. Bader's charges scatter by about 0.1 e between like atoms.", "kicked_mass_Da": 33.1, "depth_of_the_S_under_the_highest_atom_Å": 1.06, "bonds_to_the_rest_Å": {"S–Mo": [2.42, 2.42, 2.6]}, "bonds_within_the_group_Å": {"S–H": [1.4]}, "Bader_charges_e": {"the_kicked_S": -0.41, "the_whole_group": -0.38, "mean_of_the_atoms_that_hold_it": {"Mo": 1.08}}, "the_slab's_gap_on_these_k_points_eV": 0.79}, "frozen_removal_energy": {"about": "The energy to take the kicked atoms far away with every atom frozen, theirs and the slab's, as single points on the r²SCAN structure. The slab and the free atoms are each neutral, and each the lowest that a few starting spins led to. The other methods start from r²SCAN's electronic states, and only rVV10 has long-range dispersion. Nothing relaxes, so it's more than a desorption energy.", "eV": {"r²SCAN": 3.01, "r²SCAN+rVV10": 3.26, "PBEsol": 3.66, "RPBE": 2.42, "HSE06": 2.97}, "the_methods": "agree that it costs energy", "spread_eV": 1.24, "spread_%_of_r²SCAN's": 41.1, "moments_in_r²SCAN_μB": {"free SH": 1, "the slab that is left": 1.0}}, "trials_in_r²SCAN": [{"kick_eV": 3.195, "outcome": "SH comes clear, but would fall back", "after_fs": 228, "steps_calculated": 106, "highest_rise_of_the_group's_centre_Å": 3.04, "kinetic_energy_along_the_normal_eV": 0.04, "binding_that_remains_eV": 0.08, "spare_eV": -0.05, "gained_by_changes_of_spin_state_eV": 0.01, "drift_of_the_total_energy_%_of_the_kick": 0.5}, {"kick_eV": 3.371, "outcome": "SH leaves", "after_fs": 133, "steps_calculated": 63, "highest_rise_of_the_group's_centre_Å": 2.84, "kinetic_energy_along_the_normal_eV": 0.21, "binding_that_remains_eV": 0.18, "spare_eV": 0.01, "gained_by_changes_of_spin_state_eV": 0.02, "drift_of_the_total_energy_%_of_the_kick": 0.6}, {"kick_eV": 4.52, "outcome": "SH leaves", "after_fs": 77, "steps_calculated": 41, "highest_rise_of_the_group's_centre_Å": 2.85, "kinetic_energy_along_the_normal_eV": 1.55, "binding_that_remains_eV": 0.18, "spare_eV": 1.35, "gained_by_changes_of_spin_state_eV": 0.03, "drift_of_the_total_energy_%_of_the_kick": 0.4}], "the_slowest_flight_that_left": {"about": "In r²SCAN, after the kick of 3.371 eV. The rise, the kinetic energy and the pull are along the normal, for the centre of mass of the kicked atoms with any ligands that hung on them, less any that have broken away. Their moment is that within the PAW spheres, which hold only part of it.", "columns": ["fs", "rise_Å", "kinetic_energy_eV", "the_cell's_potential_energy_eV", "pull_back_eV_per_Å", "moment_μB"], "rows": [[13.64, 0.57, 2.46, 0.83, 2.2, 0.0], [26.84, 1.02, 1.57, 1.54, 1.69, 0.0], [46.64, 1.54, 0.88, 2.12, 1.12, 0.0], [71.46, 2.02, 0.48, 2.6, 0.59, 0.3], [106.66, 2.52, 0.28, 2.77, 0.25, 0.44]], "hardest_pull_eV_per_Å": 2.2, "at_a_rise_of_Å": 0.57, "as_SH_comes_clear": {"angle_from_the_normal_deg": 16, "kinetic_energy_of_its_sideways_motion_eV": 0.02, "kinetic_energy_of_its_rotation_and_vibration_eV": 0.09, "kinetic_energy_of_the_slab_eV": 0.39, "largest_move_of_an_atom_of_the_slab_Å": 0.87}}, "tests_of_the_method": {"The frozen removal energy in r²SCAN on a shifted 2×2 mesh": {"eV": 2.91, "difference_eV": -0.1, "difference_%": -3.3}}, "structure": {"about": "In Å, with atoms counted from 0.", "cell": [[12.693, 0.0, 0.0], [-6.346, 10.992, 0.0], [0.0, 0.0, 18.3]], "symbols": ["S", "S", "S", "S", "S", "S", "S", "S", "S", "S", "S", "S", "S", "S", "S", "S", "Mo", "Mo", "Mo", "Mo", "Mo", "Mo", "Mo", "Mo", "Mo", "Mo", "Mo", "Mo", "Mo", "Mo", "Mo", "Mo", "S", "S", "S", "S", "S", "S", "S", "S", "S", "S", "S", "S", "S", "S", "S", "S", "H", "H"], "positions": [[1.587, 0.913, 1.997], [-0.001, 3.667, 2.006], [-1.579, 6.405, 2.009], [-3.176, 9.155, 1.99], [4.767, 0.919, 2.006], [3.174, 3.667, 2.006], [1.587, 6.405, 2.005], [0.01, 9.161, 2.007], [7.934, 0.945, 2.027], [6.32, 3.681, 2.027], [4.753, 6.406, 2.009], [3.164, 9.161, 2.006], [11.099, 0.92, 2.007], [9.545, 3.681, 2.029], [7.933, 6.392, 1.979], [6.35, 9.155, 1.99], [0.006, 1.829, 3.558], [-1.563, 4.576, 3.594], [-3.165, 7.328, 3.545], [-4.759, 10.07, 3.553], [3.168, 1.829, 3.558], [1.587, 4.571, 3.565], [0.007, 7.325, 3.565], [-1.594, 10.065, 3.55], [6.325, 1.851, 3.584], [4.736, 4.577, 3.592], [3.167, 7.325, 3.565], [1.587, 10.085, 3.567], [9.542, 1.852, 3.586], [7.932, 4.571, 3.516], [6.339, 7.328, 3.545], [4.767, 10.065, 3.55], [1.587, 0.909, 5.113], [0.017, 3.651, 5.133], [-1.587, 6.436, 5.124], [-3.178, 9.152, 5.111], [4.742, 0.894, 5.112], [3.158, 3.651, 5.133], [1.587, 6.404, 5.121], [-0.002, 9.161, 5.112], [7.933, 0.915, 5.133], [6.24, 3.618, 5.227], [4.76, 6.436, 5.124], [3.175, 9.161, 5.112], [11.125, 0.893, 5.112], [9.63, 3.616, 5.236], [7.933, 6.401, 5.069], [6.351, 9.152, 5.111], [5.443, 3.203, 6.295], [10.442, 3.192, 6.289]], "held_atoms": [], "kicked_atoms": [45, 49], "direction_of_the_kick": [0, 0, 1], "moves_of_over_0.2_Å_by_the_end_of_the_trial_at_3.371_eV": {"S 41": [0.12, 0.04, -0.2], "S 45": [0.48, -0.1, 2.87], "H 48": [0.74, 0.45, 0.08], "H 49": [-0.08, -0.98, 2.03]}}, "run_times": ["r²SCAN relaxation in VASP (50 atoms): 594 s on 16 vCPUs (AMD EPYC).", "single point in VASP (r²SCAN), 7 runs (48 to 50 atoms): 95 to 503 s each on 16 vCPUs (AMD EPYC, Intel Xeon).", "single points of a free atom or molecule in VASP, in several spin states (r²SCAN), 4 runs (2 atoms): 25 to 68 s each on 16 vCPUs (AMD EPYC, Intel Xeon).", "a leg of a r²SCAN trajectory in VASP, 3 runs (50 atoms): 2,395 to 4,295 s each on 16 vCPUs (AMD EPYC, Intel Xeon).", "single points in VASP (r²SCAN, r²SCAN+rVV10, PBEsol, RPBE), 2 runs (48 to 50 atoms): 103 to 237 s each on 16 vCPUs (AMD EPYC).", "single points of a free atom or molecule in VASP, in several spin states (r²SCAN, r²SCAN+rVV10, PBEsol, RPBE) (2 atoms): 41 s on 16 vCPUs (AMD EPYC).", "r²SCAN single point in VASP, with Bader's charges by critic2 (50 atoms): 136 s on 16 vCPUs (AMD EPYC).", "single points in VASP (r²SCAN, HSE06), 2 runs (48 to 50 atoms): 267 to 611 s each on 16 vCPUs (AMD EPYC, Intel Xeon).", "single points of a free atom or molecule in VASP, in several spin states (r²SCAN, HSE06) (2 atoms): 47 s on 16 vCPUs (AMD EPYC)."]}